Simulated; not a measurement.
{"formula": "Ag2PSe3", "space_group": "P2_12_12_1", "property": "point defect", "of": {"defect": "N on Se's site", "site": ["Se", "4a", 0.2364, 0.1962, 0.7867]}, "method": {"name": "r²SCAN supercell at one k-point, searched from several starting structures in PBEsol, corrected for its size, and set against HSE06's band edges", "program": "VASP 6.6.1, with our DFT code for the band edges and the permittivity, and pydefect 0.10.1 for the correction", "known_error": "Twenty-four acceptors' levels were 0.26 eV from measured ones on average, and mostly too deep, and localised holes were up to 0.8 eV too deep; formation energies were 0.5 eV off for Schottky and Frenkel pairs, nearly all in halides, and a like calculation of neutral oxygen vacancies was 0.8 eV off."}, "notes": ["N₂ is taken as no richer than at 1000 K and 1 bar, and all else is at 0 K.", "Only the nearest neighbours are listed, so longer bonds may be left out.", "The remaining notes are on the crystal's structure and ground state.", "r²SCAN puts Cu's and Ag's filled d levels too high, so such a compound's gap is typically 0.6 to 1.1 eV too narrow, and can close."], "caution": "Some of these results are doubtful; see the notes after them.", "structure": {"cell": {"a": 6.583, "b": 11.653, "c": 14.475}, "sites": [["Ag", "4a", 0.0325, 0.1966, 0.1094], ["Ag", "4a", 0.081, 0.3834, 0.6256], ["Ag", "4a", 0.0884, 0.6391, 0.6122], ["Ag", "4a", 0.2279, 0.2883, 0.3715], ["P", "4a", 0.07, 0.0049, 0.4558], ["P", "4a", 0.1112, 0.9707, 0.2991], ["Se", "4a", 0.0831, 0.6753, 0.0367], ["Se", "4a", 0.1103, 0.363, 0.9859], ["Se", "4a", 0.1288, 0.9868, 0.0187], ["Se", "4a", 0.1937, 0.4725, 0.2616], ["Se", "4a", 0.2051, 0.8831, 0.745], ["Se", "4a", 0.2364, 0.1962, 0.7867]], "relaxed_in": "r²SCAN", "starting_structure": "a measured one from the Crystallography Open Database"}, "values": {"host_band_gap_eV": 1.87, "stable_charges": [0, -1], "further_charges_may_be_stable": true, "transition_levels": [{"charges": "0/-1", "above_valence_band_eV": 0.38, "below_conduction_band_eV": 1.5, "kind": "hole localised at the defect"}], "formation_energy_with_fermi_level_at_valence_band_top_eV": {"0": 2.77, "-1": 3.15}, "formation_energy_with_fermi_level_in_mid_gap_eV": 2.21, "growth_for_these_energies": {"favours_the_defect": "most", "chemical_potentials_from_elements_at_0_K_eV": {"N": -1.03, "Se": -0.24}, "in_equilibrium_with": ["N₂ gas at 1000 K and 1 bar", "solid Ag₄P₃Se₄ (structure by analogy)", "solid Ag₇PSe₆ from the Materials Project"]}, "unpaired_electrons": {"0": 1, "-1": 0}}, "ground_state": {"method": "r²SCAN", "program": "our DFT code", "energy_above_hull_meV_per_atom": 0, "magnetic_order": "none"}, "notes_on_the_results": {"notes": ["Charges from +1 to −1 were calculated, in a supercell of 96 atoms whose images lie 13.2 Å apart. There, at one mean-value k-point, away from Γ, VASP relaxed ten defect structures with PBEsol, and then, with r²SCAN, the best at each charge that the defect held. A relaxation stops, often at its first step in the second functional, once it is predicted to gain under 4 meV more in the first or 8 meV in the second, and that gain is counted. One that runs out of steps may have up to 50 meV left. The size correction (after Kumagai and Oba) uses a static permittivity taken as 11.4 to 14.2 by axis. In our DFT code's perturbation theory with r²SCAN a polar vibration is too near zero in frequency to fix the permittivity, and that vibration is taken as real and very soft. Of two sites it is on the one that is lowest at a charge of −1, by 0.36 eV in PBEsol. Its other charges were started only there, and on another site its levels may differ. Of the six sites that Se has, only three were calculated.", "Aligned by the mean electrostatic potential, HSE06's valence-band top lies 0.37 eV below r²SCAN's, and its conduction-band bottom 0.18 eV above r²SCAN's, whose gap is 1.33 eV with the supercell's settings. Unless it is said below, a deep level stays put while those edges move, so its depth changes by that edge's shift.", "At the level (0/−1) the hole is localised on a single Ag (one with 1 N and 2 Se neighbours). Its energy is taken from the orbital that it empties, in the distorted cell with that orbital filled, since r²SCAN would spread it out, and moves with the valence-band top from r²SCAN to HSE06. In our tests holes that spread this far over their neighbours came out 0.2 to 0.3 eV too deep in a cell of the usual size. It isn't known whether the defect can turn positive, since no starting structure put a second hole into the first one's distortion.", "At a charge of −1, it has 1 P at 1.55 Å and 1 Ag at 2.22 Å, where Se had 1 P at 2.20 Å and 1 Ag at 2.68 Å, and lies 0.6 Å off the site, and one Ag atom has moved 2.1 Å off its site. At a charge of 0 the defect has the localised hole. 30% of its orbital is on one Ag, with 28% in all on three Se and 8% on one N nearby. The Ag's bond to N, of 2.22 Å, shortens by 0.03 Å, and its 2 bonds to Se, of 2.64 to 2.87 Å, shorten by between 0.00 and 0.06 Å. The Ag moves 0.19 Å out of the plane of those three.", "The following capture's numbers are only for information, and aren't settled, since the carrier is loosely trapped, and in GaN such a one's emission came out 0.8 eV too low. At a charge of 0 the defect can capture an electron from the conduction-band bottom, which frees 1.50 eV. The atoms then move, by 7.9 amu^½ Å in mass-weighted distance, and give 0.23 eV to phonons, so the emission peaks at 1.26 eV. Of that relaxation, 0.07 eV is the correction for the cell's size, mostly for the ions' polarisation beyond it. The motion and its forces are only those within the cell. By the forces that set off that motion, the phonons' mean energy is 36 meV, and so the Huang–Rhys factor is 6.5. That makes the band 0.22 eV wide at half its height in the cold, and 0.28 eV at 300 K. The two states' parabolas cross 1.7 eV up, which is the classical barrier to capture without light. Any error in HSE06's gap passes into these energies.", "It didn't settle on every site, so a lower one may have been missed."]}, "run_times": {"this_property": ["Our DFT code, r²SCAN single point (48 atoms, 8 k-points): 75 s on 4 vCPUs (AMD EPYC).", "Our DFT code, HSE06 single point with band energies (48 atoms, 4 k-points, bands at 3 k-points): 8.9 min on 32 vCPUs (Intel Xeon).", "Our DFT code, r²SCAN single point with band energies (48 atoms, 30 k-points, bands at 4 k-points): 68 s on 16 vCPUs (AMD EPYC).", "Our DFT code, r²SCAN DFPT Γ-point phonons, permittivity and Born charges with their ground state (48 atoms, 24 k-points, further k-points of its own for the field's response): 25 min on 16 vCPUs (AMD EPYC).", "pydefect, finite-size charge corrections, 13 runs: 2 to 5 s each on 4 vCPUs, summing to 36 s.", "Its runs, timed or not, include those on the perfect crystal, and any on an element, but not those behind its hull of competing phases."]}}